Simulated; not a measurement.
{"material": "amorphous Sc₂O₃ on InGaAs₂", "family": "amorphous insulators on silicon, germanium and other cubic channels", "design": {"channel": "InGaAs2", "host": "Sc", "guest": null, "share": 0.5, "nitrogen": 0}, "what": "band alignment of amorphous Sc₂O₃ and InGaAs₂(001), as the mean of 10 stacks", "method": "A stack is periodic, with two abrupt interfaces on InGaAs₂(001), and has no native oxide, interlayer or hydrogen. No fixed charge is added. Both of the channel's faces end in Ga and In. The insulator has just enough extra anions to take the electrons of the faces' cut bonds. The channel is an unstrained, ordered cell of eight atoms, and not a random alloy. The insulator was melted and quenched between the faces by the learned potential PET-MAD, with every mass set to 25 u, under restraints that keep the channel whole, its back bonds free of anions, the anions apart and the film unpolarised. Then r²SCAN relaxed it for up to about eight steps at one k-point, with the channel's inner planes held, and lined up the two sides by the potentials at their atoms. The insulator's edges are medians over 5 cells of the glass alone, which PET-MAD quenched and r²SCAN relaxed. They are from PBE0 with 1/ε∞ of exact exchange, in one snapshot of PET-MAD's zero-point and 300 K vibrations. The channel's edges are HSE06's at r²SCAN's lattice, with the valence edge raised as spin–orbit coupling raises r²SCAN's. The code is our DFT code, but for the channel's lattice and spin–orbit shift and the glass's ε∞, which are VASP's. VASP is version 6.6.1, in our patched build r9 for the channel, and our patched build r10 for the permittivity. Stacks and cells of the glass are tested by their structures, with limits of our own, and those that fail are left out of the means. A stack fails if no chain of bonds leads through its insulator, if it holds a molecule of N₂, or if it partly crystallised. A cell of the glass fails for either of the last two reasons, and also counts as partly crystallised if neighbouring cations' bond-order vectors q₆ overlap by over 0.5 on average. One with a bond between two anions is also run in r²SCAN on 2×2×2 k-points, and fails unless it has a gap of at least 0.5 eV there. Any that fail several tests are counted under only one. The method's own check against measurements was made without these tests. In 1 of the 5 cells of the glass that count, the conduction edge passes over a different number of empty levels in the snapshot than at rest, so its shift with the vibrations is partly a change of level. PET-MAD gives forces in two ways, as the gradient of its energy and by a quicker direct prediction, which needn't agree with it. The glass alone was quenched with the gradient. The stacks, and the glasses in the method's own check against measurements, were quenched with the direct forces. On average, the middles of the stacks' films are 87% as dense as the glass. The optical permittivity is from r²SCAN in VASP.", "check_against_measurements": {"summary": "This method failed its check, against internal photoemission from one group on 12 channels and photoemission from seven groups on silicon. Between channels, a change in the insulator's conduction edge over the channel's valence edge was 0.68 eV off (root mean square), where 0.5 was allowed and predicting no change gives 0.70. A change of insulator was 0.69 eV off for electrons, against 0.64, and 0.87 for holes, against 0.92. Without silica, both were about twice as far off as predicting no change. Against internal photoemission, the conduction edges of insulators other than silica lay 0.5 eV too low on silicon, on average, and 0.5 eV too high on germanium. Barriers for holes were 0.7 eV too high on average, and Al₂O₃'s and HfO₂'s on silicon 0.9 to 2.3 eV too high. Nine of the alloy channels weren't compared, SiGe among them. The channel's gap, which the barrier for electrons subtracts, is unchecked, as are the density, the permittivity and the bonds.", "properties": {}}, "caveats": ["The potential feels no long-range field, and it sets where the ions near the interface end up, and so the interface's dipole. Melting eight pairs again in r²SCAN moved their mean barriers by up to 0.7 eV, and the standard errors leave that out.", "A stack has a gap if r²SCAN gives it over 0.3 eV at its one k-point. The others are averaged in, and the mean is unsound if they are the majority.", "By our own rule, a cell is partly crystallised if its cations' strongest Bragg peak is over half a perfect crystal's. Glassy ones have 0.15 to 0.4 of it, and some lie between.", "The hybrid's gaps of these glasses can miss those of real films by about 2 eV either way. Silica's is 9.9 eV against a measured 8.9 (Afanas'ev and Stesmans, 2000)."], "percent_of_stacks_with_a_gap": 100.0, "channel_gap_ev": 0.52, "values": {"electron_barrier_ev": 2.758, "hole_barrier_ev": 2.523, "insulator_gap_ev": 5.801, "density_g_cm3": 3.718, "optical_permittivity": 4.258}, "standard_errors_of_sampling": {"electron_barrier_ev": 0.126, "hole_barrier_ev": 0.096, "insulator_gap_ev": 0.154, "density_g_cm3": 0.042, "optical_permittivity": 0.049}, "standard_deviation_between_stacks_ev": 0.221, "with_the_glass_edges_from": {"r2scan": {"electron_barrier_ev": 2.172, "hole_barrier_ev": 1.626}, "hse06": {"electron_barrier_ev": 2.669, "hole_barrier_ev": 2.294}, "dielectric_dependent_pbe0_at_rest": {"electron_barrier_ev": 2.993, "hole_barrier_ev": 2.617}}, "tests_of_the_structures": {"stacks": {"calculated": 10, "passed": 10}, "cells_of_the_glass": {"calculated": 6, "passed": 5, "partly_crystallised": 1}}, "definitions": "The barrier for holes is the channel's valence edge less the insulator's, and that for electrons is the insulator's conduction edge less the channel's. By our own rule, the glass's valence edge passes over one filled level for every 20 anions, which in oxides usually puts it 0.2 to 0.7 eV under the highest, and with nitrogen can put it further. Its conduction edge passes over up to as many empty levels that are spread over fewer than ten atoms.", "run_times": ["r²SCAN and HSE06 on the channel's crystal in our DFT code (8 atoms): 279 s on 16 vCPUs (AMD EPYC).", "melt and quench of the insulator on the channel with PET-MAD, 10 runs (245 atoms): 587 to 1,402 s each on 16 vCPUs (AMD EPYC, Intel Xeon).", "r²SCAN relaxation of the stack in our DFT code, 10 runs (245 atoms): 255 to 1,276 s each on 16 vCPUs (AMD EPYC, Intel Xeon).", "melt, quench and vibrations of the glass with PET-MAD, on its energy's gradient, 6 runs (105 atoms): 5,042 to 5,521 s each on 4 vCPUs (AMD EPYC).", "r²SCAN relaxation of the glass in our DFT code, 6 runs (105 atoms): 100 to 505 s each on 16 vCPUs (AMD EPYC, Intel Xeon).", "levels of the glass in our DFT code, once with HSE06 and twice with dielectric-dependent PBE0, 6 runs (105 atoms): 187 to 273 s each on 16 vCPUs (AMD EPYC)."]}